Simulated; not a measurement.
{"step": "CHOH* → COH* + H*", "face": "HfSi(210)", "about": "Part of a network of reactions for the thermal atomic layer deposition of HfSi on itself. The slab was cut from the crystal at rev-vdW-DF2's lattice (a = 6.878, b = 3.778, c = 5.234 Å), and is 6.0 Å thick, with its lowest 42% of atoms held and Si outermost. In rev-vdW-DF2 it had the lowest surface energy of 39 endings of 9 low-index faces that aren't polar, each in its smallest cell, at chemical potentials midway between those of the film's equilibria with its two neighbouring solids. In rev-vdW-DF2's tests of this slab with Cl, CO and an adatom, a finer k-mesh than the energies' moved an energy of adsorption by up to 0.004 eV (0.2%), a wider cell (where the site was the same) by 0.009 eV (0.5%), and more held layers by 0.07 eV (4.1%), where the percentages are of those energies' mean size.", "method": "Plane-wave PAW DFT in our DFT code. rev-vdW-DF2 made the structures and vibrations, from starts that learned potentials proposed, and r²SCAN+rVV10, optB88-vdW and RPBE are single points on those structures. optB88-vdW is close kin to rev-vdW-DF2, so their agreement shows little, and RPBE has no dispersion, so it binds large fragments too weakly. A star marks what is adsorbed. Each fragment is alone in its cell on a clean face, where a film that grows is crowded and rough. Energies are electronic, with no zero-point energy unless they say so. The slab is Hf24Si24, with its lowest 20 atoms held, in a cell of 1.07 nm² by 22.5 Å, with a dipole correction. Its k-mesh is 2×2 shifted for structures and 3×3 for energies, which are extrapolated from a Gaussian smearing of 0.2 eV. Each energy had a search for lower electronic states. rev-vdW-DF2's also tested for a magnet, and the other methods have spin only where it found one. Wavenumbers are with the slab held still, so by the reduced mass the stretch of a bond to one of its atoms is too low, by up to about half where that atom is much the lighter. Reactants and products are each at their lowest found, and apart, from runs that aren't among those timed here. Atoms count as bonded within 1.22 times the sum of their covalent radii plus 0.1 Å, and hollows of different stacking aren't told apart.", "search": "The learned potential PET-MAD began 18 scans and 40 guesses with the bonds half made, and refined the lowest, which it also tried at 24 other places. Another learned potential climbed from 32 copies of the lowest tops. DFT tried 3 of the lowest paths, and a lower one may exist. Moves between sites and conformers are taken to be faster than the step. One calculator jumped between all these structures, which is the likely cause of any warning on its trajectory's energy.", "known_errors": ["Against 15 barriers of small molecules on Ru, Rh, Ir and NiAl, derived from measurements (three are those of functionals that match molecular beams, one of them RPBE), the mean absolute error was 0.41 eV (46% of the mean size) in rev-vdW-DF2, 0.50 (55%) in r²SCAN+rVV10, 0.35 (39%) in optB88-vdW and 0.16 (18%) in RPBE. On average rev-vdW-DF2 put the 7 from the gas 0.56 eV (77%) too low, the 5 splittings on the surface 0.29 eV (31%) too low and the 3 recombinations 0.28 eV (22%) too high. In rev-vdW-DF2, 29 differences between them of over 0.2 eV (0.87 on average) were 58% off, and 86% had the right sign. So rev-vdW-DF2 missed our pass mark (0.2 eV and 25%, with differences under 50% off and 85% right in sign). RPBE met it. Trends between faces are barely tested. No measured case had a halogen, a precursor or a large ligand, or was on Mo or a silicide.", "A random 162 steps were searched again on PET-MAD alone, about three times as hard and from another seed. In rev-vdW-DF2 its top was over 0.1 eV lower (about 14% of a typical barrier) in 24, and that much higher in 11. Only 10 of the lower ones were converged saddles that lead to the products, and those were at most 0.5 eV lower.", "As a test of the program alone, VASP made r²SCAN+rVV10 single points on the same structures for 1099 steps of smaller fragments without spin. Its barriers differed from our DFT code's by a mean 0.004 eV (0.6% of their mean size), and by at most 0.03."], "outcome": "The top is a saddle that was converged on DFT's forces, with a negative curvature along its mode. DFT relaxations from its two sides gave the structures before and after it. Those could stop at 0.05 eV/Å, so either may be a shelf and no true minimum.", "top_above_the_reactants_eV": {"rev-vdW-DF2": 1.13, "r²SCAN+rVV10": 1.25, "optB88-vdW": 1.18, "RPBE": 1.19, "range": "0.12 eV, 10% of their mean size (0.12 eV without RPBE)"}, "reaction_energy_eV": {"rev-vdW-DF2": 0.45, "r²SCAN+rVV10": 0.51, "optB88-vdW": 0.47, "RPBE": 0.52, "range": "0.07 eV, 14% of their mean size (0.06 eV without RPBE)", "signs": "agree"}, "rates": {"about": "By transition-state theory, at kT/h over the highest in free energy of the top and the two sides, with no tunnelling, diffusion or count of equivalent paths. Where two fragments meet, a constant is per site, and is to be multiplied by both coverages. The adsorbate's atoms vibrate harmonically on a rigid slab, with imaginary modes and those under 50 cm⁻¹ raised to that, which understates the entropy of what is loosely bound.", "°C": [200, 300, 400], "forward": {"rev-vdW-DF2_zero_point_change_to_the_top_eV": -0.15, "rev-vdW-DF2_prefactor_over_the_top_at_300_°C_per_s": "8.7e+12", "log10_rate_constant_per_s": {"rev-vdW-DF2": [2.4, 4.3, 5.6], "r²SCAN+rVV10": [1.1, 3.2, 4.7], "optB88-vdW": [1.8, 3.8, 5.2], "RPBE": [1.7, 3.7, 5.1], "range": [1.3, 1.1, 0.9], "range_without_RPBE": [1.3, 1.1, 0.9]}}, "backward": {"rev-vdW-DF2_zero_point_change_to_the_top_eV": -0.04, "rev-vdW-DF2_prefactor_over_the_top_at_300_°C_per_s": "8.6e+12", "log10_rate_constant_per_s": {"rev-vdW-DF2": [6.1, 7.3, 8.2], "r²SCAN+rVV10": [5.4, 6.8, 7.7], "optB88-vdW": [5.7, 7.0, 7.9], "RPBE": [6.1, 7.3, 8.2], "range": [0.7, 0.5, 0.5], "range_without_RPBE": [0.7, 0.5, 0.5]}}}, "in_rev-vdW-DF2": {"apart": {"CHOH*": "C to 2 Hf and 1 Si; O to 1 Hf", "COH*": "C to 2 Hf and 1 Si; O to 1 Hf", "H*": "H to 2 Hf"}, "along_the_path": {"before": {"eV_against_the_top_on_the_structures_mesh": -1.09, "parting_C1–H2_Å": 1.1, "bonded": "C to 2 Hf and 1 Si; O to 1 Hf"}, "top": {"eV_against_the_top_on_the_structures_mesh": 0.0, "parting_C1–H2_Å": 1.7, "bonded": "C to 2 Hf and 1 Si; H to 1 Hf; O to 1 Hf"}, "after": {"eV_against_the_top_on_the_structures_mesh": -0.76, "parting_C1–H2_Å": 2.76, "bonded": "C to 2 Hf and 1 Si; H to 2 Hf; O to 1 Hf"}}, "at_the_top": {"bonds_to_the_slab_Å": {"C1–Si(s)": [1.92], "C1–Hf(s)": [2.15, 2.3], "H2–Hf(s)": [1.91], "O3–Hf(s)": [2.35]}, "own_bonds_Å": {"C1–O3": 1.43, "O3–H4": 0.98}, "bader_charge_e": -1.51, "bader_charges_e": {"C1": -0.77, "H2": -0.23, "O3": -1.07, "H4": 0.56}, "work_function_eV": {"clean": 4.4, "with_it": 4.26}, "d_band_centre_of_the_bonded_atoms_when_clean_eV": 1.42, "largest_move_of_a_slab_atom_Å": 0.19, "wavenumbers_cm-1": "962i 203 220 348 411 443 561 610 984 1175 1540 3456", "structure_Å": "C1 0.00 0.00 0.77; H2 0.56 -1.60 0.96; O3 -1.06 -0.04 1.73; H4 -1.22 -0.98 1.98; Hf(s) 1.05 -1.04 -0.80; Hf(s) -1.95 0.34 -0.41; Si(s) 0.40 1.75 0.08"}}, "run_times": ["a search for a fragment's poses with the learned potential PET-MAD (52 atoms): 80 s on 16 vCPUs (Intel Xeon).", "a search for a step's saddles with the learned potential PET-MAD (52 atoms): 365 s on 16 vCPUs (AMD EPYC).", "rev-vdW-DF2 search for a saddle and its ends in our DFT code, with the learned potential PET-MAD choosing the steps (52 atoms): 671 s on 16 vCPUs (Intel Xeon).", "rev-vdW-DF2 relaxation of a slab in our DFT code (48 atoms): 69 s on 16 vCPUs (Intel Xeon).", "rev-vdW-DF2 single point on a slab in our DFT code, with a search for lower electronic states, 3 runs (48 to 52 atoms): 25 to 252 s each on 16 vCPUs (Intel Xeon).", "r²SCAN+rVV10 single point on a slab in our DFT code, with a search for lower electronic states, 2 runs (48 to 52 atoms): 90 to 106 s each on 16 vCPUs (AMD EPYC).", "optB88-vdW single point on a slab in our DFT code, with a search for lower electronic states, 2 runs (48 to 52 atoms): 50 to 65 s each on 16 vCPUs (AMD EPYC, Intel Xeon).", "RPBE single point on a slab in our DFT code, with a search for lower electronic states, 2 runs (48 to 52 atoms): 24 to 55 s each on 16 vCPUs (AMD EPYC).", "searches for saddles and their ends with a learned potential, and not DFT (52 atoms): 29 s on one shared H100.", "rev-vdW-DF2 force constants of an adsorbate by finite differences in our DFT code (52 atoms): 588 s on 16 vCPUs (Intel Xeon)."]}